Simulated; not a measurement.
{"formula": "Zr3Pd4P3", "space_group": "Pnma", "property": "plasma frequency and Fermi velocity", "method": {"name": "r²SCAN", "program": "The DFT code and BoltzTraP2 26.3.1", "known_error": "In our tests on 28 metals, its plasma frequencies missed the measured ones by 13% in the median and were mostly too high, most of all in the magnets Fe and FeSn, at 1.7 and 2.6 times the measured."}, "notes": ["BoltzTraP2 interpolated the bands from 177 irreducible k-points. The sums over the Fermi surface are at 300 K, without spin–orbit coupling. The plasma frequency is Drude's, unscreened. All electrons are taken to have one mean free path λ, which isn't calculated. Correlations that make electrons heavier are left out."], "values": {"plasma_frequency_eV": 1.7, "rms_fermi_velocity_1e5_m_per_s": 1.95, "resistivity_times_mean_free_path_1e-16_ohm_m2": 36.5, "lowest_plasma_frequency_eV": 1.39, "highest_plasma_frequency_eV": 1.91, "resistivity_times_mean_free_path_along_best_axis_1e-16_ohm_m2": 27.4, "resistivity_times_mean_free_path_along_worst_axis_1e-16_ohm_m2": 54.1}, "structure": {"cell": {"a": 16.462, "b": 3.832, "c": 10.026}, "sites": [["Zr", "4c", 0.0485, 0.25, 0.1168], ["Zr", "4c", 0.2394, 0.25, 0.9754], ["Zr", "4c", 0.439, 0.25, 0.0891], ["Pd", "4c", 0.0813, 0.25, 0.8168], ["Pd", "4c", 0.1284, 0.25, 0.382], ["Pd", "4c", 0.2935, 0.25, 0.2643], ["Pd", "4c", 0.3239, 0.25, 0.6885], ["P", "4c", 0.1775, 0.25, 0.61], ["P", "4c", 0.3858, 0.25, 0.4624], ["P", "4c", 0.4548, 0.25, 0.8194]], "relaxed_in": "r²SCAN", "starting_structure": "a measured one from the Crystallography Open Database"}, "ground_state": {"method": "r²SCAN", "program": "dft", "energy_above_hull_meV_per_atom": 0, "magnetic_order": "none"}, "notes_on_the_results": {"notes": ["The plasma frequency is 1.91 eV along c, 1.76 along b and 1.39 along a, with a root mean square of 1.70. On their own k-mesh, these sums have 0.46 states per eV and atom at the Fermi level.", "The resistivity times λ is 27.4 × 10⁻¹⁶ Ω m² along c, 36.8 along b and 54.1 along a, with a harmonic mean of 36.5."]}, "run_times": {"this_property": ["r²SCAN single point with band energies, 5 runs (40 atoms, 80 k-points): from 37 s (bands at 36 k-points) to 3.4 min (bands at 320 k-points) on 16 vCPUs (AMD EPYC), summing to 9.8 min.", "BoltzTraP2, band interpolation and Boltzmann transport, 3 runs (40 atoms): from 3 s (11 bands, 177 irreducible k-points) to 4 s (11 bands, 72 irreducible k-points) on 4 vCPUs (AMD EPYC), summing to 11 s.", "Together these used 2.6 vCPU-hours."]}}